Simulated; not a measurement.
{"formula": "TlMnZrTe3", "space_group": "Cmcm", "property": "band gap", "method": {"name": "HSE06, without phonons or spin–orbit coupling", "program": "dft", "known_error": "In our tests HSE06 and r²SCAN disagreed on which magnets are half-metals, as on Co₂MnSi and Co₂FeSi, and we have no test of one spin's gap against measurement."}, "notes": ["HSE06 exaggerates a metal's splitting of the spins, and can make a half-metal of one that really has no such gap, or no moments.", "The calculation keeps the crystal's symmetry, so it could miss a gap that needs orbitals or charges to order, or atoms to pair.", "The remaining notes are on the crystal's structure and ground state.", "r²SCAN+rVV10 can give a metal moments that are too large, or that the real one lacks, and can choose the wrong order."], "caution": "The crystal's structure or ground state is in some doubt; see the notes after the results.", "structure": {"cell": {"a": 4.14, "b": 15.256, "c": 10.962}, "sites": [["Tl", "4c", 0, 0.2454, 0.25], ["Mn", "4c", 0, 0.5418, 0.25], ["Zr", "4a", 0, 0, 0], ["Te", "4c", 0, 0.928, 0.25], ["Te", "8f", 0, 0.3649, 0.5442]], "relaxed_in": "r²SCAN+rVV10", "starting_structure": "a calculated one from the Alexandria database"}, "values": {"band_gap_eV": 0.0, "gap_of_one_spin_eV": 1.01}, "ground_state": {"method": "r²SCAN+rVV10", "program": "dft", "energy_above_hull_meV_per_atom": 8, "band_gap_eV": 0.0, "band_gap_with_spin_orbit_eV": 0.0, "magnetic_order": "ferrimagnetic", "kind_of_order_is_decided_in_this_method": false}, "notes_on_the_results": {"notes": ["It is a half-metal in HSE06: the majority spin has a gap of 1.01 eV, with the Fermi level about 0.6 eV above the gap's lower edge.", "In r²SCAN+rVV10 it is a half-metal too.", "The remaining notes are on the crystal's structure and ground state.", "The magnetic order is undecided, since the lowest states are too close to rank with confidence."]}, "run_times": {"this_property": ["HSE06 single point with band energies (12 atoms, 81 k-points, bands at 11 k-points, spin-polarised): 86 s on 16 vCPUs (AMD EPYC).", "HSE06 single point with band energies (12 atoms, 81 k-points, bands at 11 k-points, spin-polarised): 2.3 min on 32 vCPUs (Intel Xeon).", "PBEsol+U single point, 2 runs (12 atoms, 10 k-points, spin-polarised): 9 to 17 s each on 4 vCPUs (Intel Xeon).", "PBEsol+U search for the lowest filling of the orbitals (12 atoms, 10 k-points, spin-polarised, light settings): 9 s on 4 vCPUs (Intel Xeon).", "Together these used 1.7 vCPU-hours."]}}